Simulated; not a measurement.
{"formula": "Ti3Ga7", "space_group": "C2/m", "property": "optical response and colour of a metal", "method": {"name": "r²SCAN", "program": "dft", "known_error": "In our tests on 21 metals, its reflectance near 633 nm missed the measured one by 4 percentage points in the median, but by 19 to 28 in copper, TiN and AuAl₂, and in an earlier test by 38 in VN."}, "notes": ["The spectrum is that of independent particles, without local fields or spin–orbit coupling. The free electrons' damping isn't calculated, but taken as 0.1 eV. The transitions between bands are smeared by 0.1 eV, and their lifetimes, which would smooth peaks and dips, are left out.", "A reflectance is a flat surface's at normal incidence, and the colour is that of its mirror reflection in daylight. They and ε are means over polarisations. The film is free-standing and has that mean ε, and the sunlight is AM1.5G. The sphere is far smaller than the wavelength, and a value for a range is a mean over photon energy.", "The lowest plasmon is taken as the first energy at which ε₁ rises through zero with an ε₂ under 2, or under 5 if that zero is sharp. The strongest peak of energy loss can lie far higher. Over 8 eV ε₁ often grazes zero, so the plasmon can be many eV wide, and another zero could have counted. Its energy hasn't been tested against measurement."], "structure": {"cell": {"a": 14.566, "b": 3.841, "c": 5.579, "beta": 99.11}, "sites": [["Ti", "2a", 0, 0, 0], ["Ti", "4i", 0.1865, 0, 0.5954], ["Ga", "2c", 0, 0, 0.5], ["Ga", "4i", 0.2092, 0, 0.1089], ["Ga", "4i", 0.3917, 0, 0.7101], ["Ga", "4i", 0.4056, 0, 0.2047]], "relaxed_in": "r²SCAN", "starting_structure": "a calculated one from the Alexandria database"}, "values": {"unscreened_plasma_energy_of_free_electrons_eV": 3.77, "least_unscreened_plasma_energy_over_polarisations_eV": 3.46, "polarisation_of_plasmon_and_onset": "in the direction in which the crystal conducts best", "lowest_plasmon_eV": 15.27, "interband_onset_eV": null, "reflectance_percent": {"450 nm": 51, "550 nm": 54, "633 nm": 55, "650 nm": 56}, "permittivity_at_633_nm": {"ε1": 4.0, "ε2": 25}, "interband_ε2": {"0.5 eV": 40, "0.75 eV": 45, "1 eV": 36, "1.25 eV": 30, "1.5 eV": 28, "2 eV": 25, "3 eV": 18, "5 eV": 17}, "colour_CIELAB": {"L*": 78, "a*": 1, "b*": 3, "C*": 3}, "sunlight_absorbed_by_an_opaque_piece_percent": 43, "daylight_through_a_10_nm_film_percent": 19, "width_of_hyperbolic_range_eV": 0.0, "absorption_of_a_small_sphere_in_water_um2_per_um3": {"400 to 700 nm": 11, "700 to 1350 nm": 4.3}, "mean_interband_ε2_from_800_to_2500_nm": 36}, "ground_state": {"method": "r²SCAN", "program": "dft", "energy_above_hull_meV_per_atom": 16, "magnetic_order": "none"}, "notes_on_the_results": {"notes": ["The free electrons' plasma energy is 3.77 eV (4.0 along b, 3.9 along a and 3.5 perpendicular to the ab plane). The plasmon is given for light polarised in the direction in which the crystal conducts best. That polarisation's ε₁ first rises through zero at 0.66 eV, but with an ε₂ of 44 that is too damped to count as a plasmon. The lowest zero that is sharp, or has little loss, is the plasmon at 15.27 eV.", "For light polarised in the direction in which the crystal conducts best, the ε₂ of the transitions between bands is already over 1 at 0.3 eV, the lowest energy that is looked at, so no onset is given. A clear window, in which it stays under 1 just above the plasmon, is looked for only where the plasmon lies under 5 eV.", "At 633 nm, depending on the polarisation, the reflectance runs from 54 to 57%, a contrast of 3 points.", "The absorption of a small sphere of it in water has no strong, clear peak between 0.5 and 5 eV, but rises to 30 μm² per μm³ by 5 eV. The sphere's plasmon needs ε₁ near −3.5 and a small ε₂.", "From 4.04 eV to 4.80 eV, ε₁ is negative for one polarisation and positive for another, and that is the widest of several such stretches. But to count as hyperbolic it has to be larger in size than ε₂ in both, and no such range is 0.05 eV wide. Within that stretch it comes nearest at 4.29 eV, where ε is −2.1 + 20i at 38° from a and 1.8 + 18i at 47° from c."]}, "run_times": {"this_property": ["r²SCAN single point with independent-particle optics (10 atoms, 392 k-points, 196-point k-mesh for the optics, 127 bands, k·p interpolation between the k-points): 2.1 min on 4 vCPUs (AMD EPYC)."]}}